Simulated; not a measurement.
{"formula": "BaSn2Te3", "space_group": "C2/c", "property": "band gap under pressure", "method": {"name": "r²SCAN+rVV10, from cells of slightly less and more volume with the shape and atoms relaxed, at 0 K", "program": "dft", "known_error": "In our tests of r²SCAN on nine mostly stiff crystals without moments, the gap's dE/d ln V was on average 1.0 eV from the measured one and its dE/dP 7 meV per GPa, though a soft crystal's error per GPa can be many times that."}, "notes": ["The slopes leave out spin–orbit coupling, which can change them.", "The remaining notes are on the crystal's structure and ground state.", "Without spin–orbit coupling, a narrow gap in r²SCAN+rVV10 of a compound of Sb, Te, Hg or Tl can be too wide as well as too narrow.", "With spin–orbit coupling a gap in r²SCAN+rVV10 is usually too narrow, so it needn't be nearer the real one than the gap without."], "structure": {"cell": {"a": 14.81, "b": 6.715, "c": 9.277, "beta": 108.31}, "sites": [["Ba", "4e", 0, 0.0005, 0.25], ["Sn", "8f", 0.1631, 0.4735, 0.5821], ["Te", "4e", 0, 0.5001, 0.25], ["Te", "8f", 0.1809, 0.0252, 0.592]], "relaxed_in": "r²SCAN+rVV10", "starting_structure": "a calculated one from the Alexandria database"}, "values": {"gap_slope_with_pressure_meV_per_GPa": -139, "gap_slope_with_log_volume_eV": 4.1, "least_direct_gap_slope_with_log_volume_eV": 3.9, "hydrostatic_bulk_modulus_GPa": 29.5}, "ground_state": {"method": "r²SCAN+rVV10", "program": "dft", "energy_above_hull_meV_per_atom": 62, "band_gap_eV": 1.02, "band_gap_with_spin_orbit_eV": 0.91, "magnetic_order": "none"}, "notes_on_the_results": {"notes": ["With 2% less and more volume (steps of 0.02 in ln V), and the shape and atoms relaxed, the pressure changes by +0.61 and −0.57 GPa, which is a bulk modulus of 29.5 GPa. Each 1% of volume changes a by 0.23%, b by 0.47% and c by 0.31%, and the angles too.", "The r²SCAN+rVV10 gap changes by −81 meV when squeezed and by +83 meV when stretched, so dE/d ln V is 4.10 eV and dE/dP is −138.7 meV per GPa.", "The least direct gap changes by −76 meV when squeezed and by +80 meV when stretched, so its dE/d ln V is 3.90 eV and its dE/dP is −132.1 meV per GPa."]}, "run_times": {"this_property": ["r²SCAN+rVV10 relaxation in a fixed cell, 7 runs (12 atoms, 108 k-points): from 11 s (1 step) to 40 s (3 steps) on 16 vCPUs, summing to 2.7 min.", "r²SCAN+rVV10 single point with band energies, 3 runs (12 atoms, 30 k-points): from 10 s to 12 s (both of those: bands at 36 k-points) on 16 vCPUs (AMD EPYC), summing to 33 s.", "Together these used 52 vCPU-minutes."]}}